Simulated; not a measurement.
{"title": "the first reaction of F₂ near the Si–Si back bond of (*Si)₃SiH, on Si(111), with one H on each top Si atom", "sort": "an etchant's first reaction at a bond", "process": "chemical etching, by neutral molecules or atoms in a vacuum, with no ions, light or solvent", "equation": "the surface + F₂(g) → F (on its neighbour Si45 and a further Si54) + F (on the site's own Si46), with the surface's Si45–Si54 parted", "notation": "A star marks an atom that is bound to the rest of the solid, a dot a dangling bond, and (g) one molecule or atom in the gas.", "surface": "Si(111), with one H on each top Si atom.", "molecules": ["F₂, fluorine"], "method": {"slab": "The slab was cut from the bulk crystal, with 3 bilayers and an H-capped back. The lowest bilayer and its H are held. For this record DFT relaxed all but the 27 held atoms of the slab's 72 (Si₅₄H₁₈), in a periodic cell of 11.53 by 11.53 Å at 120° (1.15 nm²) that is 25 Å high.", "dft": "Plane-wave PAW DFT, with a cutoff of 570 eV (around which the plane waves fade out), a 2×2 mesh of k-points shifted from Γ by 0.5 and 0.5 of a step, Gaussian smearing of 0.01 eV and a dipole correction. Each gas is one molecule in a box, at the same cutoff. Structures were converged on r²SCAN+rVV10's own forces, to 0.03 eV/Å unless a doubt says otherwise, by our optimiser, in which a learned potential only chooses the next point. Each energy is then a single point with a search for lower electronic states, magnetic ones included. The values in HSE06-D3(BJ), rev-vdW-DF2, RPBE and ωB97M-V are such single points on r²SCAN+rVV10's structures, and not those methods' own minima or saddles. RPBE has no dispersion term, so can put a state that dispersion binds, as it does a large adsorbed molecule, far too high.", "search": "Paths were searched with the potential PET-MAD (PET-MAD-S 1.6, learned from r²SCAN without spin), with D3(BJ) added. From 7 choices of reacting atoms it relaxed 80 poses with the bonds half made, tried to climb from 16 of them to saddles, and drove the bonds from 10 other starts, and found 10 paths, repeats included. The choices were of these sorts: end on; side on. One of the lowest paths was then tried in DFT. A lower path, or another reaction altogether, may exist. Any barrier between the gas and the path's start wasn't searched for in DFT. Beside those counts, a second search from 40 new starts, with another learned potential, offered DFT no further path. Paths that begin after some other reaction were refused.", "zero_point_terms": "They are harmonic, from the vibrations of 12 atoms at and around the reacting bonds, with all the others held."}, "known_errors": ["Where 17 saddles from the same search were set against experiments, mostly for small molecules on silicon and metals, r²SCAN+rVV10's energy from the gas was off by 0.38 eV on average (70% of their mean size), and too low in 16. Against seven measured activation energies of eliminations from silanes, halodisilanes and germanes in the gas, r²SCAN+rVV10 with zero-point terms was off by 0.18 eV on average (8%), and missed our mark on the changes between like reactions (0.28 eV off, or about 100% of their mean size). On those molecules ωB97M-V (7%) and CCSD(T) (5%) met our marks. The highest step of one atom's removal didn't predict the measured activation energies of eight whole etches of Si and SiO₂, and missed our mark. Three of those, all by halogens or their atoms, had a stage for which no path to a stable product was found, and the other five were off by 0.8 eV on average (about 80%).", "In a random 44 steps with a whole barrier, a harder search from another seed moved that by a mean 0.04 eV (3%), and lowered no highest saddle by over 0.05 eV, but in two it found only a barrier 0.3 or 0.5 eV (5 or 48%) higher. Of eight with a partial or stray path, it lowered one by 1.05 eV (75% of those barriers' mean). Of 11 with no barrier, it gave a saddle in one. ", "Energies are electronic ones, extrapolated to no smearing, with no zero-point, thermal or entropy terms and no spin–orbit coupling. They hold for this slab and coverage, and the slab's size wasn't varied for this case.", "Only this bond was searched, so the etchant may react more easily at another. "], "doubts": ["Some of these results are doubtful; see the notes after them."], "reacting_bonds": {"mechanism_searched": "A search for the cleavage of just this bond found no path from the whole etchant and surface. So this one asked only for one F–F bond's parting beside it, and the equation tells what followed.", "how_the_search_began": "side on", "bonds_to_break": ["F73–F74"], "pairs_that_the_search_drew_together": ["Si46–F73", "Si45–F74"], "bonds_free_to_break_or_stay": ["Si46–Si45"]}, "outcome": "No barrier was found along this path. DFT followed it downhill to the reacted state. It starts 0.14 eV below the reactants apart, with the gas's nearest atom 2.7 Å from one of the surface's.", "values": [{"quantity": "barrier from the path's start to its end", "definition": "No saddle was found, in r²SCAN+rVV10. The other methods didn't test that.", "eV": {"r²SCAN+rVV10": 0.0}}, {"quantity": "reaction energy", "definition": "The energy of the path's end less that of the reactants apart. It's negative where the step releases energy. The product is the minimum in which this path ends, and may not be the lowest.", "eV": {"r²SCAN+rVV10": -5.2, "HSE06-D3(BJ)": -4.94, "rev-vdW-DF2": -4.98, "RPBE": -4.29, "ωB97M-V": -5.27}, "agreement": "The slab's 4 methods with dispersion agree on the sign, and span 0.33 eV, or 6% of r²SCAN+rVV10's value. RPBE, without dispersion, has the same sign as r²SCAN+rVV10.", "zero_point_term_to_add_eV": {"r²SCAN+rVV10": 0.06}}], "states": {"about": "All of these are r²SCAN+rVV10's, unless a key names another method. An atom's number is its place in the cell, and a bonded neighbour is any atom within about 1.3 times the sum of the covalent radii, which at a saddle can be a mere contact. Energies count from the surface before the step, with any arriving gas far away. Stiff vibrations are the harmonic ones above 1300 cm⁻¹, of the atoms around the reacting bonds alone. Bader's charges are left out where their basins were doubtful, and on a slab with covalent bonds between like atoms, where their signs can mislead. Löwdin's are on another scale, and are too positive by the electrons that their orbitals miss, as their mean shows. A slab's gap and edges are those of the whole thin slab at its k-points, surface states and underside included, so they aren't the material's own. Those points omit Γ, so they can overstate even the slab's gap, and serve only to compare states. Where a molecule has no bound empty level, its LUMO is a state of its box. The dipole is the whole cell's, and is positive where its positive end is on top.", "in_order": [{"state": "the surface before the step", "is": "a minimum", "lengths_Å": {"Si46–Si45": 2.34}, "stiff_vibrations_per_cm": [2143, 2145, 2150], "bonded_neighbours_Å": {"Si45": "Si46 2.34, Si54 2.35, Si48 2.35, Si30 2.35", "Si46": "H64 1.49, Si45 2.34, Si37 2.35, Si43 2.35"}, "loewdin_charges_e": {"Si45": 0.02, "Si46": 0.15, "mean of all atoms": 0.04}, "gap_eV": {"r²SCAN+rVV10": 1.42, "HSE06-D3(BJ)": 1.85}, "band_edges_from_the_vacuum_eV": {"r²SCAN+rVV10": {"highest_filled": -5.04, "lowest_empty": -3.62}, "HSE06-D3(BJ)": {"highest_filled": -5.27, "lowest_empty": -3.43}}, "dipole_e_Å": 0.0}, {"state": "the arriving gas", "is": "a molecule of F₂", "lengths_Å": {"F73–F74": 1.4}, "bonded_neighbours_Å": {"F73": "F74 1.40", "F74": "F73 1.40"}, "loewdin_charges_e": {"F73": 0.02, "F74": 0.02, "mean of all atoms": 0.02}, "homo_lumo_gap_eV": {"r²SCAN+rVV10": 4.73, "HSE06-D3(BJ)": 7.19}}, {"state": "the path's start", "is": "no minimum, but the point from which DFT's free relaxation began, as the potential's search placed it", "energy_eV": -0.14, "lengths_Å": {"F73–F74": 1.48, "Si46–F73": 3.98, "Si45–F74": 3.96, "Si46–Si45": 2.35}}, {"state": "the path's end", "is": "a minimum", "energy_eV": -5.2, "lengths_Å": {"F73–F74": 2.62, "Si46–F73": 1.65, "Si45–F74": 1.9, "Si46–Si45": 2.51}, "stiff_vibrations_per_cm": [1953, 2158, 2203], "bonded_neighbours_Å": {"Si45": "F74 1.90, Si48 2.33, Si30 2.37, Si46 2.51", "Si46": "H64 1.53, F73 1.65, Si37 2.35, Si43 2.37, Si45 2.51", "F73": "Si46 1.65", "F74": "Si54 1.71, Si45 1.90"}, "loewdin_charges_e": {"Si45": 0.32, "Si46": 0.67, "F73": -0.5, "F74": -0.4, "mean of all atoms": 0.04}, "gap_eV": {"r²SCAN+rVV10": 1.41, "HSE06-D3(BJ)": 1.83}, "dipole_e_Å": -0.2, "other_bonds_since_the_reactants": "Si54–F74 formed, and Si45–Si54 parted"}]}, "structures": {"about": "Positions in Å of the reacting groups and the atoms that hold them, with the vacuum along +z. The minima and saddles are r²SCAN+rVV10's. The slab is periodic in its plane, so two bonded atoms may be printed a cell apart.", "the path's start": "Si30 3.85 2.22 11.43; Si37 5.77 5.55 13.77; Si43 1.93 5.55 13.76; Si45 3.85 2.23 13.79; Si46 3.85 4.45 14.54; Si48 5.77 1.11 14.55; Si54 1.93 1.11 14.55; H64 3.84 4.48 16.03; F73 5.10 3.15 18.09; F74 3.88 2.39 17.74", "the path's end": "Si30 3.81 2.20 11.46; Si37 5.78 5.57 13.77; Si43 1.99 5.54 13.81; Si45 4.15 2.59 13.77; Si46 3.92 4.78 14.97; Si48 5.83 1.15 14.49; Si54 1.45 0.85 14.72; H64 3.88 5.96 15.94; F73 3.96 3.73 16.23; F74 2.91 1.72 14.91"}, "notes_on_the_results": {"doubts": ["By the path's end, Si45–Si54 parted too. The search didn't ask for that, and the energies include it."]}, "run_times": ["search for the step's paths with the learned potential PET-MAD and D3(BJ), 2 runs (74 atoms): 654 to 3,009 s each on 16 vCPUs (AMD EPYC).", "starts for a second search with the learned potential PET-MAD and D3(BJ), 2 runs (74 atoms): 253 to 255 s each on 8 vCPUs (AMD EPYC, Intel Xeon).", "searches for saddles and their ends with a learned potential, and not DFT, 2 runs (74 atoms): 267 s each on one shared H100.", "search for the lowest product with the learned potential PET-MAD and D3(BJ) (74 atoms): 136 s on 16 vCPUs (Intel Xeon).", "r²SCAN+rVV10 relaxation, with the learned potential PET-MAD choosing the steps, 4 runs (72 to 74 atoms): 23 to 60 s each on 16 vCPUs (AMD EPYC, Intel Xeon).", "r²SCAN+rVV10 single point, with a search for lower electronic states, 6 runs (72 to 74 atoms): 38 to 147 s each on 16 vCPUs (AMD EPYC).", "r²SCAN+rVV10 relaxation of a molecule in the DFT code, with the learned potential PET-MAD choosing the steps (2 atoms): 16 s on 8 vCPUs (AMD EPYC).", "r²SCAN+rVV10 single point of a molecule in the DFT code, with a search for lower electronic states (2 atoms): 18 s on 8 vCPUs (AMD EPYC).", "rev-vdW-DF2 single point of a molecule in the DFT code, with a search for lower electronic states (2 atoms): 8 s on 8 vCPUs (AMD EPYC).", "RPBE single point of a molecule in the DFT code, with a search for lower electronic states (2 atoms): 5 s on 8 vCPUs (AMD EPYC).", "HSE06-D3(BJ) single point of a molecule in the DFT code, with a search for lower electronic states (2 atoms): 14 s on 8 vCPUs (AMD EPYC).", "ωB97M-V single point of a molecule in the DFT code, with a search for lower electronic states (2 atoms): 33 s on 8 vCPUs (AMD EPYC).", "rev-vdW-DF2 single point, with a search for lower electronic states, 4 runs (72 to 74 atoms): 28 to 36 s each on 16 vCPUs (AMD EPYC).", "RPBE single point, with a search for lower electronic states, 4 runs (72 to 74 atoms): 23 to 38 s each on 16 vCPUs (AMD EPYC).", "HSE06-D3(BJ) single point, with a search for lower electronic states, 4 runs (72 to 74 atoms): 13 to 21 s each on one H200.", "ωB97M-V single point, with a search for lower electronic states, 3 runs (72 to 74 atoms): 28 to 43 s each on one H200.", "r²SCAN+rVV10 force constants by finite differences in the DFT code, 4 runs (72 to 74 atoms): 327 to 475 s each on 16 vCPUs (AMD EPYC).", "r²SCAN+rVV10 force constants by finite differences in the DFT code (2 atoms): 20 s on 8 vCPUs (AMD EPYC).", "r²SCAN+rVV10 search for saddles and their ends in the DFT code, with the learned potential PET-MAD choosing the steps (74 atoms): 253 s on 16 vCPUs (AMD EPYC).", "ωB97M-V single point, with a search for lower electronic states (74 atoms): 39 s on one H100.", "search for open lines to the bond with the learned potential PET-MAD and D3(BJ) (74 atoms): 391 s on 16 vCPUs (AMD EPYC).", "r²SCAN+rVV10 search for a direct attack in the DFT code, with the learned potential PET-MAD choosing the steps (74 atoms): 659 s on 16 vCPUs (Intel Xeon).", "search for an intact product with the learned potential PET-MAD and D3(BJ) (74 atoms): 358 s on 16 vCPUs (AMD EPYC)."]}